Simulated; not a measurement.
{"material": "amorphous Hf₀.₇Nb₀.₃O₁.₅₆N₀.₃₉ on GaN", "family": "amorphous insulators on GaN and silicon carbide", "design": {"channel": "GaN", "host": "Hf", "guest": "Nb", "share": 0.3, "nitrogen": 0.2}, "what": "one periodic stack of amorphous Hf₀.₇Nb₀.₃O₁.₅₆N₀.₃₉ and GaN(0001), with two interfaces", "formula": "Ga120Hf25Nb11H18N135O64", "method": "Quenched from the melt with the learned potential PET-MAD, and partly relaxed in r²SCAN with the channel's inner planes held. The barriers use this stack's line-up, HSE06 edges for the channel, and dielectric-dependent PBE0 edges for the vibrating glass. The channel is two mirrored halves, whose backs are capped with hydrogen and face each other across a gap.", "check_against_measurements": {"summary": "Barriers for holes were compared with 18 photoemission values from three groups, mostly of simple oxides on GaN. A change of insulator within one group's values was 0.63 eV off, against 1.03 eV for predicting no change, but among the metal oxides alone it was hardly better than predicting no change. Barriers for electrons failed the same check (1.6 eV off, no better than no change), and oxynitrides, the interface's own dipole and the other properties are unchecked.", "properties": {"barrier for holes": {"bar": "missed, with an error in a change of 0.63 eV, where 0.5 was allowed and predicting no change gives 1.03", "least_change_taken_as_resolved": "0.65 eV"}}, "failed": {"barrier for electrons": "an error in a change of 1.63 eV, against a bar of 0.50 and 1.60 for predicting no change"}}, "known_limit": "Against 12 measured cases on GaN and SiC, ten of this method's conduction edges were within about 0.8 eV, as often high as low. MgO's was about 3 eV too low, and that of an oxide of Al and Ti 1.5 eV too high. So a change in the barrier for electrons between insulators was no better than predicting none.", "caveats": ["By our own rule, a cell is partly crystallised if its cations' strongest Bragg peak is over half a perfect crystal's. Glassy ones have 0.15 to 0.4 of it, and some lie between.", "The hybrid's gaps of these glasses can miss those of real films by about 2 eV either way. Silica's is 9.9 eV against a measured 8.9 (Afanas'ev and Stesmans, 2000), and MgO's barriers on GaN are 2.3 eV for holes and 0.1 for electrons, against a measured 1.2 and 2.8 (Supardan and colleagues, 2019)."], "against_photoemission": "This very pair wasn't compared. In the check's HfO₂ on GaN, the barrier for holes is 0.31 eV above the median of 2 series of measurements (whose values span 1.3 eV). Nitrogen moves the valence edge, and this design may miss by another amount.", "quench_ps": 13.8, "partly_crystallised": false, "strongest_bragg_peak_of_the_cations": 0.307, "barriers_ev": {"electrons": 0.752, "holes": 0.197}, "r2scan_gap_at_one_k_point_ev": 1.857, "largest_force_left_ev_angstrom": 0.048, "structure_from_learned_potential": {"lattice_angstrom": [[9.567, 5.524, 0.0], [-9.567, 5.524, 0.0], [0.0, 0.0, 46.883]], "sites_fractional": [["Ga", 0.0011, 0.5015, 0.5991], ["Ga", 0.1675, 0.8343, 0.5991], ["Ga", 0.001, 0.9991, 0.5981], ["Ga", 0.1653, 0.3344, 0.5967], ["Ga", 0.3355, 0.6692, 0.5999], ["Ga", 0.3332, 0.1626, 0.5961], ["Ga", 0.5016, 0.5023, 0.5959], ["Ga", 0.6659, 0.8348, 0.599], ["Ga", 0.4995, 0.9996, 0.5981], ["Ga", 0.6672, 0.334, 0.5985], ["Ga", 0.8358, 0.6691, 0.5989], ["Ga", 0.8346, 0.1685, 0.5983], ["N", 0.1667, 0.6672, 0.5854], ["N", 0.3328, 0.9966, 0.5838], ["N", 0.1655, 0.1658, 0.5838], ["N", 0.3334, 0.503, 0.5841], ["N", 0.5007, 0.8347, 0.5844], ["N", 0.5016, 0.3328, 0.5839], ["N", 0.67, 0.6698, 0.5851], ["N", 0.8341, 0.0012, 0.5855], ["N", 0.6669, 0.167, 0.5848], ["N", 0.8344, 0.5011, 0.5852], ["N", 0.0018, 0.8331, 0.5845], ["N", 0.999, 0.3353, 0.5844], ["Ga", 0.167, 0.6668, 0.5437], ["Ga", 0.333, 0.9988, 0.5426], ["Ga", 0.1661, 0.1661, 0.5426], ["Ga", 0.3332, 0.5011, 0.5428], ["Ga", 0.4997, 0.8332, 0.5432], ["Ga", 0.5007, 0.3331, 0.5426], ["Ga", 0.6678, 0.6678, 0.5432], ["Ga", 0.8333, 0.0001, 0.5435], ["Ga", 0.6665, 0.1667, 0.5432], ["Ga", 0.8338, 0.5002, 0.5434], ["Ga", 0.0006, 0.8331, 0.5431], ["Ga", 0.9997, 0.3339, 0.5429], ["N", 0.0, 0.5, 0.5294], ["N", 0.1667, 0.8333, 0.5294], ["N", 0.0, 0.0, 0.5294], ["N", 0.1667, 0.3333, 0.5294], ["N", 0.3333, 0.6667, 0.5294], ["N", 0.3333, 0.1667, 0.5294], ["N", 0.5, 0.5, 0.5294], ["N", 0.6667, 0.8333, 0.5294], ["N", 0.5, 0.0, 0.5294], ["N", 0.6667, 0.3333, 0.5294], ["N", 0.8333, 0.6667, 0.5294], ["N", 0.8333, 0.1667, 0.5294], ["Ga", 0.0, 0.5, 0.4877], ["Ga", 0.1667, 0.8333, 0.4877], ["Ga", 0.0, 0.0, 0.4877], ["Ga", 0.1667, 0.3333, 0.4877], ["Ga", 0.3333, 0.6667, 0.4877], ["Ga", 0.3333, 0.1667, 0.4877], ["Ga", 0.5, 0.5, 0.4877], ["Ga", 0.6667, 0.8333, 0.4877], ["Ga", 0.5, 0.0, 0.4877], ["Ga", 0.6667, 0.3333, 0.4877], ["Ga", 0.8333, 0.6667, 0.4877], ["Ga", 0.8333, 0.1667, 0.4877], ["N", 0.1667, 0.6667, 0.474], ["N", 0.3333, 1.0, 0.474], ["N", 0.1667, 0.1667, 0.474], ["N", 0.3333, 0.5, 0.474], ["N", 0.5, 0.8333, 0.474], ["N", 0.5, 0.3333, 0.474], ["N", 0.6667, 0.6667, 0.474], ["N", 0.8333, 1.0, 0.474], ["N", 0.6667, 0.1667, 0.474], ["N", 0.8333, 0.5, 0.474], ["N", 0.0, 0.8333, 0.474], ["N", 1.0, 0.3333, 0.474], ["Ga", 0.1667, 0.6667, 0.4323], ["Ga", 0.3333, 1.0, 0.4323], ["Ga", 0.1667, 0.1667, 0.4323], ["Ga", 0.3333, 0.5, 0.4323], ["Ga", 0.5, 0.8333, 0.4323], ["Ga", 0.5, 0.3333, 0.4323], ["Ga", 0.6667, 0.6667, 0.4323], ["Ga", 0.8333, 1.0, 0.4323], ["Ga", 0.6667, 0.1667, 0.4323], ["Ga", 0.8333, 0.5, 0.4323], ["Ga", 0.0, 0.8333, 0.4323], ["Ga", 1.0, 0.3333, 0.4323], ["N", 0.0, 0.5, 0.4186], ["N", 0.1667, 0.8333, 0.4186], ["N", 0.0, 0.0, 0.4186], ["N", 0.1667, 0.3333, 0.4186], ["N", 0.3333, 0.6667, 0.4186], ["N", 0.3333, 0.1667, 0.4186], ["N", 0.5, 0.5, 0.4186], ["N", 0.6667, 0.8333, 0.4186], ["N", 0.5, 0.0, 0.4186], ["N", 0.6667, 0.3333, 0.4186], ["N", 0.8333, 0.6667, 0.4186], ["N", 0.8333, 0.1667, 0.4186], ["Ga", 0.0, 0.5, 0.3769], ["Ga", 0.1667, 0.8333, 0.3769], ["Ga", 0.0, 0.0, 0.3769], ["Ga", 0.1667, 0.3333, 0.3769], ["Ga", 0.3333, 0.6667, 0.3769], ["Ga", 0.3333, 0.1667, 0.3769], ["Ga", 0.5, 0.5, 0.3769], ["Ga", 0.6667, 0.8333, 0.3769], ["Ga", 0.5, 0.0, 0.3769], ["Ga", 0.6667, 0.3333, 0.3769], ["Ga", 0.8333, 0.6667, 0.3769], ["Ga", 0.8333, 0.1667, 0.3769], ["N", 0.1667, 0.6667, 0.3632], ["N", 0.3333, 1.0, 0.3632], ["N", 0.1667, 0.1667, 0.3632], ["N", 0.3333, 0.5, 0.3632], ["N", 0.5, 0.8333, 0.3632], ["N", 0.5, 0.3333, 0.3632], ["N", 0.6667, 0.6667, 0.3632], ["N", 0.8333, 1.0, 0.3632], ["N", 0.6667, 0.1667, 0.3632], ["N", 0.8333, 0.5, 0.3632], ["N", 0.0, 0.8333, 0.3632], ["N", 1.0, 0.3333, 0.3632], ["H", 0.3333, 1.0, 0.3415], ["H", 0.1667, 0.1667, 0.3415], ["H", 0.3333, 0.5, 0.3415], ["H", 0.5, 0.8333, 0.3415], ["H", 0.6667, 0.6667, 0.3415], ["H", 0.6667, 0.1667, 0.3415], ["H", 0.8333, 0.5, 0.3415], ["H", 0.0, 0.8333, 0.3415], ["H", 1.0, 0.3333, 0.3415], ["Ga", 0.997, 0.5036, 0.9998], ["Ga", 0.1634, 0.8385, 0.9999], ["Ga", 0.003, 0.0076, 0.0021], ["Ga", 0.1692, 0.3395, 0.9999], ["Ga", 0.3294, 0.6714, 0.9992], ["Ga", 0.3335, 0.1726, 1.0], ["Ga", 0.4994, 0.5087, 0.0017], ["Ga", 0.6666, 0.8416, 0.9995], ["Ga", 0.4993, 0.0082, 0.0], ["Ga", 0.6656, 0.3386, 0.0019], ["Ga", 0.8323, 0.6709, 0.0009], ["Ga", 0.8332, 0.1742, 0.9998], ["N", 0.1634, 0.6708, 0.0129], ["N", 0.3311, 0.0031, 0.0137], ["N", 0.1682, 0.1729, 0.0149], ["N", 0.332, 0.5078, 0.0142], ["N", 0.4991, 0.8392, 0.013], ["N", 0.5001, 0.3414, 0.0141], ["N", 0.6693, 0.6766, 0.0137], ["N", 0.833, 0.0061, 0.0128], ["N", 0.6659, 0.1711, 0.0139], ["N", 0.8327, 0.5047, 0.0142], ["N", 0.999, 0.8371, 0.014], ["N", 0.9992, 0.3384, 0.0136], ["Ga", 0.1665, 0.6671, 0.0551], ["Ga", 0.3331, 0.0003, 0.0553], ["Ga", 0.1675, 0.1679, 0.0558], ["Ga", 0.3326, 0.5008, 0.0555], ["Ga", 0.4997, 0.8337, 0.055], ["Ga", 0.4996, 0.3342, 0.0557], ["Ga", 0.6674, 0.6683, 0.0555], ["Ga", 0.833, 0.0007, 0.0553], ["Ga", 0.6666, 0.1668, 0.0556], ["Ga", 0.8338, 0.5006, 0.0557], ["Ga", 0.0004, 0.8336, 0.0557], ["Ga", 0.0001, 0.3339, 0.0552], ["N", 0.0, 0.5, 0.069], ["N", 0.1667, 0.8333, 0.069], ["N", 0.0, 0.0, 0.069], ["N", 0.1667, 0.3333, 0.069], ["N", 0.3333, 0.6667, 0.069], ["N", 0.3333, 0.1667, 0.069], ["N", 0.5, 0.5, 0.069], ["N", 0.6667, 0.8333, 0.069], ["N", 0.5, 0.0, 0.069], ["N", 0.6667, 0.3333, 0.069], ["N", 0.8333, 0.6667, 0.069], ["N", 0.8333, 0.1667, 0.069], ["Ga", 0.0, 0.5, 0.1108], ["Ga", 0.1667, 0.8333, 0.1108], ["Ga", 0.0, 0.0, 0.1108], ["Ga", 0.1667, 0.3333, 0.1108], ["Ga", 0.3333, 0.6667, 0.1108], ["Ga", 0.3333, 0.1667, 0.1108], ["Ga", 0.5, 0.5, 0.1108], ["Ga", 0.6667, 0.8333, 0.1108], ["Ga", 0.5, 0.0, 0.1108], ["Ga", 0.6667, 0.3333, 0.1108], ["Ga", 0.8333, 0.6667, 0.1108], ["Ga", 0.8333, 0.1667, 0.1108], ["N", 0.1667, 0.6667, 0.1244], ["N", 0.3333, 1.0, 0.1244], ["N", 0.1667, 0.1667, 0.1244], ["N", 0.3333, 0.5, 0.1244], ["N", 0.5, 0.8333, 0.1244], ["N", 0.5, 0.3333, 0.1244], ["N", 0.6667, 0.6667, 0.1244], ["N", 0.8333, 1.0, 0.1244], ["N", 0.6667, 0.1667, 0.1244], ["N", 0.8333, 0.5, 0.1244], ["N", 0.0, 0.8333, 0.1244], ["N", 1.0, 0.3333, 0.1244], ["Ga", 0.1667, 0.6667, 0.1662], ["Ga", 0.3333, 1.0, 0.1662], ["Ga", 0.1667, 0.1667, 0.1662], ["Ga", 0.3333, 0.5, 0.1662], ["Ga", 0.5, 0.8333, 0.1662], ["Ga", 0.5, 0.3333, 0.1662], ["Ga", 0.6667, 0.6667, 0.1662], ["Ga", 0.8333, 1.0, 0.1662], ["Ga", 0.6667, 0.1667, 0.1662], ["Ga", 0.8333, 0.5, 0.1662], ["Ga", 0.0, 0.8333, 0.1662], ["Ga", 1.0, 0.3333, 0.1662], ["N", 0.0, 0.5, 0.1798], ["N", 0.1667, 0.8333, 0.1798], ["N", 0.0, 0.0, 0.1798], ["N", 0.1667, 0.3333, 0.1798], ["N", 0.3333, 0.6667, 0.1798], ["N", 0.3333, 0.1667, 0.1798], ["N", 0.5, 0.5, 0.1798], ["N", 0.6667, 0.8333, 0.1798], ["N", 0.5, 0.0, 0.1798], ["N", 0.6667, 0.3333, 0.1798], ["N", 0.8333, 0.6667, 0.1798], ["N", 0.8333, 0.1667, 0.1798], ["Ga", 0.0, 0.5, 0.2216], ["Ga", 0.1667, 0.8333, 0.2216], ["Ga", 0.0, 0.0, 0.2216], ["Ga", 0.1667, 0.3333, 0.2216], ["Ga", 0.3333, 0.6667, 0.2216], ["Ga", 0.3333, 0.1667, 0.2216], ["Ga", 0.5, 0.5, 0.2216], ["Ga", 0.6667, 0.8333, 0.2216], ["Ga", 0.5, 0.0, 0.2216], ["Ga", 0.6667, 0.3333, 0.2216], ["Ga", 0.8333, 0.6667, 0.2216], ["Ga", 0.8333, 0.1667, 0.2216], ["N", 0.1667, 0.6667, 0.2352], ["N", 0.3333, 1.0, 0.2352], ["N", 0.1667, 0.1667, 0.2352], ["N", 0.3333, 0.5, 0.2352], ["N", 0.5, 0.8333, 0.2352], ["N", 0.5, 0.3333, 0.2352], ["N", 0.6667, 0.6667, 0.2352], ["N", 0.8333, 1.0, 0.2352], ["N", 0.6667, 0.1667, 0.2352], ["N", 0.8333, 0.5, 0.2352], ["N", 0.0, 0.8333, 0.2352], ["N", 1.0, 0.3333, 0.2352], ["H", 0.3333, 1.0, 0.257], ["H", 0.1667, 0.1667, 0.257], ["H", 0.3333, 0.5, 0.257], ["H", 0.5, 0.8333, 0.257], ["H", 0.6667, 0.6667, 0.257], ["H", 0.6667, 0.1667, 0.257], ["H", 0.8333, 0.5, 0.257], ["H", 0.0, 0.8333, 0.257], ["H", 1.0, 0.3333, 0.257], ["O", 0.9574, 0.5192, 0.785], ["O", 0.1619, 0.8404, 0.9584], ["O", 0.6936, 0.836, 0.735], ["Nb", 0.3268, 0.3206, 0.649], ["Hf", 0.248, 0.1084, 0.8772], ["Nb", 0.3373, 0.8738, 0.9412], ["O", 0.8088, 0.1407, 0.7389], ["N", 0.8166, 0.4106, 0.8512], ["Hf", 0.3089, 0.0124, 0.7591], ["O", 0.9999, 0.0282, 0.7347], ["N", 0.2792, 0.6168, 0.7422], ["O", 0.4999, 0.6388, 0.8101], ["Hf", 0.5064, 0.3369, 0.7148], ["Hf", 0.6593, 0.1553, 0.7563], ["N", 0.6649, 0.6146, 0.8635], ["O", 0.7957, 0.5904, 0.8111], ["O", 0.6905, 0.3416, 0.6381], ["Nb", 0.1446, 0.1566, 0.7144], ["O", 0.6695, 0.4918, 0.691], ["N", 0.3405, 0.1832, 0.9604], ["O", 0.4847, 0.3477, 0.848], ["O", 0.5095, 0.5691, 0.9642], ["O", 0.1723, 0.8424, 0.6398], ["N", 0.4793, 0.4895, 0.7313], ["Hf", 0.4767, 0.9777, 0.8768], ["O", 0.1512, 0.9949, 0.6848], ["O", 0.974, 0.4897, 0.9597], ["Hf", 0.1731, 0.1738, 0.9399], ["Hf", 0.6759, 0.1671, 0.6631], ["Hf", 0.1532, 0.6546, 0.7668], ["O", 0.4831, 0.4751, 0.6349], ["O", 0.9829, 0.9572, 0.6367], ["O", 0.3347, 0.309, 0.6885], ["O", 0.9307, 0.6727, 0.9089], ["N", 0.1631, 0.3342, 0.9603], ["O", 0.8239, 0.1817, 0.9596], ["Hf", 0.8237, 0.5067, 0.9356], ["Hf", 0.9317, 0.0493, 0.8837], ["Hf", 0.0147, 0.3253, 0.6642], ["N", 0.4944, 0.0186, 0.639], ["O", 0.1132, 0.5032, 0.8381], ["O", 0.0212, 0.0051, 0.9626], ["Hf", 0.5167, 0.2107, 0.8223], ["O", 0.6208, 0.1372, 0.8505], ["Hf", 0.5082, 0.4654, 0.8861], ["N", 0.1411, 0.2026, 0.8638], ["O", 0.0089, 0.7059, 0.8498], ["O", 0.3337, 0.8508, 0.6832], ["O", 0.9881, 0.1676, 0.9199], ["O", 0.3686, 0.0558, 0.8539], ["N", 0.1625, 0.3223, 0.6371], ["O", 0.7669, 0.6103, 0.7472], ["Nb", 0.9575, 0.5463, 0.8298], ["O", 0.4545, 0.5862, 0.9079], ["O", 0.181, 0.3229, 0.7292], ["O", 0.4321, 0.8132, 0.8542], ["Hf", 0.9734, 0.8463, 0.9342], ["O", 0.6819, 0.2404, 0.7941], ["O", 0.1405, 0.4333, 0.9022], ["O", 0.6292, 0.4314, 0.9141], ["O", 0.5591, 0.3855, 0.7948], ["O", 0.8402, 0.1888, 0.638], ["Nb", 0.5026, 0.8044, 0.664], ["O", 0.6672, 0.3508, 0.962], ["Hf", 0.5959, 0.5402, 0.8233], ["Nb", 0.3283, 0.5263, 0.717], ["Nb", 0.1454, 0.3753, 0.8659], ["Hf", 0.0156, 0.3449, 0.9378], ["O", 0.01, 0.5039, 0.6399], ["O", 0.8311, 0.8481, 0.9074], ["O", 0.1651, 0.4991, 0.6858], ["O", 0.858, 0.367, 0.9107], ["Nb", 0.4873, 0.6895, 0.9408], ["Nb", 0.3542, 0.0219, 0.662], ["O", 0.3633, 0.2569, 0.9057], ["O", 0.4893, 0.8598, 0.9156], ["O", 0.8446, 0.6713, 0.9611], ["N", 0.3407, 0.694, 0.6397], ["Hf", 0.3511, 0.6532, 0.8296], ["N", 0.4971, 0.0289, 0.9582], ["N", 0.3343, 0.7002, 0.9578], ["O", 0.2574, 0.7136, 0.8013], ["O", 0.4725, 0.0005, 0.7499], ["O", 0.6478, 0.3163, 0.7405], ["O", 0.3386, 0.4933, 0.8561], ["O", 0.1534, 0.8226, 0.7553], ["O", 0.999, 0.677, 0.6817], ["Hf", 0.8142, 0.0024, 0.7136], ["O", 0.5012, 0.1667, 0.6856], ["O", 0.5996, 0.1529, 0.9069], ["N", 0.4868, 0.6746, 0.6919], ["O", 0.6561, 0.8635, 0.9577], ["O", 0.3152, 0.1584, 0.7325], ["Hf", 0.7491, 0.4731, 0.7746], ["O", 0.7372, 0.0437, 0.8924], ["Nb", 0.9869, 0.8486, 0.666], ["Hf", 0.5061, 0.2326, 0.9356], ["Hf", 0.178, 0.673, 0.6652], ["O", 0.3631, 0.0923, 0.7968], ["O", 0.8395, 0.8246, 0.6899], ["Hf", 0.6649, 0.6627, 0.718], ["O", 1.0, 0.162, 0.688], ["O", 0.8402, 0.3386, 0.6825], ["O", 0.3211, 0.9504, 0.9058], ["O", 0.9178, 0.9169, 0.8533], ["O", 0.9275, 0.2367, 0.8636], ["O", 0.8532, 0.667, 0.6384], ["O", 0.6393, 0.8255, 0.6378], ["Hf", 0.8205, 0.5042, 0.6649], ["Hf", 0.8649, 0.742, 0.8725], ["N", 0.3252, 0.1538, 0.6367], ["Nb", 0.778, 0.258, 0.876], ["Hf", 0.6752, 0.0344, 0.9337], ["N", 0.1005, 0.0061, 0.9063], ["O", 0.6675, 0.0032, 0.685]]}, "structure_after_r2scan": {"lattice_angstrom": [[9.567, 5.524, 0.0], [-9.567, 5.524, 0.0], [0.0, 0.0, 46.883]], "sites_fractional": [["Ga", 0.0008, 0.4979, 0.5993], ["Ga", 0.1664, 0.8306, 0.5992], ["Ga", 0.0002, 0.9955, 0.5984], ["Ga", 0.1656, 0.3311, 0.5971], ["Ga", 0.3352, 0.6663, 0.6], ["Ga", 0.3324, 0.1592, 0.5963], ["Ga", 0.5011, 0.4985, 0.5962], ["Ga", 0.665, 0.8312, 0.5991], ["Ga", 0.4993, 0.9966, 0.5982], ["Ga", 0.6668, 0.3306, 0.5986], ["Ga", 0.8354, 0.6655, 0.599], ["Ga", 0.8342, 0.1652, 0.5983], ["N", 0.1661, 0.6642, 0.5855], ["N", 0.3321, 0.9934, 0.584], ["N", 0.1649, 0.1623, 0.584], ["N", 0.3336, 0.5, 0.5843], ["N", 0.5004, 0.8319, 0.5844], ["N", 0.5011, 0.3295, 0.584], ["N", 0.6694, 0.6664, 0.5853], ["N", 0.8335, 0.9978, 0.5856], ["N", 0.6669, 0.1642, 0.5848], ["N", 0.8342, 0.498, 0.5853], ["N", 0.0011, 0.8299, 0.5846], ["N", 0.9992, 0.3323, 0.5846], ["Ga", 0.1668, 0.6665, 0.5437], ["Ga", 0.333, 0.9985, 0.5427], ["Ga", 0.166, 0.1659, 0.5428], ["Ga", 0.3331, 0.5007, 0.543], ["Ga", 0.4998, 0.833, 0.5433], ["Ga", 0.5006, 0.3327, 0.5427], ["Ga", 0.6677, 0.6673, 0.5433], ["Ga", 0.8333, 0.9997, 0.5435], ["Ga", 0.6665, 0.1663, 0.5433], ["Ga", 0.8338, 0.4999, 0.5435], ["Ga", 0.0005, 0.8328, 0.5432], ["Ga", 0.9998, 0.3336, 0.5431], ["N", 0.0, 0.5, 0.5294], ["N", 0.1667, 0.8333, 0.5294], ["N", 0.0, 0.0, 0.5294], ["N", 0.1667, 0.3333, 0.5294], ["N", 0.3333, 0.6667, 0.5294], ["N", 0.3333, 0.1667, 0.5294], ["N", 0.5, 0.5, 0.5294], ["N", 0.6667, 0.8333, 0.5294], ["N", 0.5, 0.0, 0.5294], ["N", 0.6667, 0.3333, 0.5294], ["N", 0.8333, 0.6667, 0.5294], ["N", 0.8333, 0.1667, 0.5294], ["Ga", 0.0, 0.5, 0.4877], ["Ga", 0.1667, 0.8333, 0.4877], ["Ga", 0.0, 0.0, 0.4877], ["Ga", 0.1667, 0.3333, 0.4877], ["Ga", 0.3333, 0.6667, 0.4877], ["Ga", 0.3333, 0.1667, 0.4877], ["Ga", 0.5, 0.5, 0.4877], ["Ga", 0.6667, 0.8333, 0.4877], ["Ga", 0.5, 0.0, 0.4877], ["Ga", 0.6667, 0.3333, 0.4877], ["Ga", 0.8333, 0.6667, 0.4877], ["Ga", 0.8333, 0.1667, 0.4877], ["N", 0.1667, 0.6667, 0.474], ["N", 0.3333, 1.0, 0.474], ["N", 0.1667, 0.1667, 0.474], ["N", 0.3333, 0.5, 0.474], ["N", 0.5, 0.8333, 0.474], ["N", 0.5, 0.3333, 0.474], ["N", 0.6667, 0.6667, 0.474], ["N", 0.8333, 1.0, 0.474], ["N", 0.6667, 0.1667, 0.474], ["N", 0.8333, 0.5, 0.474], ["N", 0.0, 0.8333, 0.474], ["N", 1.0, 0.3333, 0.474], ["Ga", 0.1667, 0.6667, 0.4323], ["Ga", 0.3333, 1.0, 0.4323], ["Ga", 0.1667, 0.1667, 0.4323], ["Ga", 0.3333, 0.5, 0.4323], ["Ga", 0.5, 0.8333, 0.4323], ["Ga", 0.5, 0.3333, 0.4323], ["Ga", 0.6667, 0.6667, 0.4323], ["Ga", 0.8333, 1.0, 0.4323], ["Ga", 0.6667, 0.1667, 0.4323], ["Ga", 0.8333, 0.5, 0.4323], ["Ga", 0.0, 0.8333, 0.4323], ["Ga", 1.0, 0.3333, 0.4323], ["N", 0.0, 0.5, 0.4186], ["N", 0.1667, 0.8333, 0.4186], ["N", 0.0, 0.0, 0.4186], ["N", 0.1667, 0.3333, 0.4186], ["N", 0.3333, 0.6667, 0.4186], ["N", 0.3333, 0.1667, 0.4186], ["N", 0.5, 0.5, 0.4186], ["N", 0.6667, 0.8333, 0.4186], ["N", 0.5, 0.0, 0.4186], ["N", 0.6667, 0.3333, 0.4186], ["N", 0.8333, 0.6667, 0.4186], ["N", 0.8333, 0.1667, 0.4186], ["Ga", 0.0, 0.5, 0.3769], ["Ga", 0.1667, 0.8333, 0.3769], ["Ga", 0.0, 0.0, 0.3769], ["Ga", 0.1667, 0.3333, 0.3769], ["Ga", 0.3333, 0.6667, 0.3769], ["Ga", 0.3333, 0.1667, 0.3769], ["Ga", 0.5, 0.5, 0.3769], ["Ga", 0.6667, 0.8333, 0.3769], ["Ga", 0.5, 0.0, 0.3769], ["Ga", 0.6667, 0.3333, 0.3769], ["Ga", 0.8333, 0.6667, 0.3769], ["Ga", 0.8333, 0.1667, 0.3769], ["N", 0.1667, 0.6667, 0.3632], ["N", 0.3333, 1.0, 0.3632], ["N", 0.1667, 0.1667, 0.3632], ["N", 0.3333, 0.5, 0.3632], ["N", 0.5, 0.8333, 0.3632], ["N", 0.5, 0.3333, 0.3632], ["N", 0.6667, 0.6667, 0.3632], ["N", 0.8333, 1.0, 0.3632], ["N", 0.6667, 0.1667, 0.3632], ["N", 0.8333, 0.5, 0.3632], ["N", 0.0, 0.8333, 0.3632], ["N", 1.0, 0.3333, 0.3632], ["H", 0.3333, 1.0, 0.3415], ["H", 0.1667, 0.1667, 0.3415], ["H", 0.3333, 0.5, 0.3415], ["H", 0.5, 0.8333, 0.3415], ["H", 0.6667, 0.6667, 0.3415], ["H", 0.6667, 0.1667, 0.3415], ["H", 0.8333, 0.5, 0.3415], ["H", 0.0, 0.8333, 0.3415], ["H", 1.0, 0.3333, 0.3415], ["Ga", 0.9975, 0.5002, 0.9996], ["Ga", 0.1648, 0.8356, 1.0], ["Ga", 0.0037, 0.0041, 0.0017], ["Ga", 0.1695, 0.3358, 0.9996], ["Ga", 0.3306, 0.6681, 0.9991], ["Ga", 0.3342, 0.1697, 0.0], ["Ga", 0.5003, 0.5061, 0.0017], ["Ga", 0.6671, 0.8384, 0.9994], ["Ga", 0.4992, 0.0048, 0.9996], ["Ga", 0.666, 0.3359, 0.0018], ["Ga", 0.8332, 0.6675, 0.0007], ["Ga", 0.8332, 0.171, 0.9999], ["N", 0.164, 0.6677, 0.0129], ["N", 0.3319, 0.0004, 0.0139], ["N", 0.1683, 0.1695, 0.0148], ["N", 0.3326, 0.5048, 0.0141], ["N", 0.4998, 0.8366, 0.0131], ["N", 0.5009, 0.3393, 0.0142], ["N", 0.6705, 0.6743, 0.0138], ["N", 0.834, 0.0034, 0.0128], ["N", 0.6657, 0.1683, 0.0139], ["N", 0.8334, 0.5018, 0.0142], ["N", 0.9998, 0.8342, 0.014], ["N", 0.9997, 0.3356, 0.0136], ["Ga", 0.1664, 0.6666, 0.0549], ["Ga", 0.3332, 0.0, 0.0553], ["Ga", 0.1674, 0.1676, 0.0557], ["Ga", 0.3326, 0.5005, 0.0554], ["Ga", 0.4998, 0.8337, 0.0549], ["Ga", 0.4997, 0.3339, 0.0556], ["Ga", 0.6676, 0.6682, 0.0554], ["Ga", 0.8332, 0.0004, 0.0551], ["Ga", 0.6664, 0.1664, 0.0555], ["Ga", 0.8338, 0.5003, 0.0556], ["Ga", 0.0004, 0.8333, 0.0555], ["Ga", 0.0002, 0.3337, 0.055], ["N", 0.0, 0.5, 0.069], ["N", 0.1667, 0.8333, 0.069], ["N", 0.0, 0.0, 0.069], ["N", 0.1667, 0.3333, 0.069], ["N", 0.3333, 0.6667, 0.069], ["N", 0.3333, 0.1667, 0.069], ["N", 0.5, 0.5, 0.069], ["N", 0.6667, 0.8333, 0.069], ["N", 0.5, 0.0, 0.069], ["N", 0.6667, 0.3333, 0.069], ["N", 0.8333, 0.6667, 0.069], ["N", 0.8333, 0.1667, 0.069], ["Ga", 0.0, 0.5, 0.1108], ["Ga", 0.1667, 0.8333, 0.1108], ["Ga", 0.0, 0.0, 0.1108], ["Ga", 0.1667, 0.3333, 0.1108], ["Ga", 0.3333, 0.6667, 0.1108], ["Ga", 0.3333, 0.1667, 0.1108], ["Ga", 0.5, 0.5, 0.1108], ["Ga", 0.6667, 0.8333, 0.1108], ["Ga", 0.5, 0.0, 0.1108], ["Ga", 0.6667, 0.3333, 0.1108], ["Ga", 0.8333, 0.6667, 0.1108], ["Ga", 0.8333, 0.1667, 0.1108], ["N", 0.1667, 0.6667, 0.1244], ["N", 0.3333, 1.0, 0.1244], ["N", 0.1667, 0.1667, 0.1244], ["N", 0.3333, 0.5, 0.1244], ["N", 0.5, 0.8333, 0.1244], ["N", 0.5, 0.3333, 0.1244], ["N", 0.6667, 0.6667, 0.1244], ["N", 0.8333, 1.0, 0.1244], ["N", 0.6667, 0.1667, 0.1244], ["N", 0.8333, 0.5, 0.1244], ["N", 0.0, 0.8333, 0.1244], ["N", 1.0, 0.3333, 0.1244], ["Ga", 0.1667, 0.6667, 0.1662], ["Ga", 0.3333, 1.0, 0.1662], ["Ga", 0.1667, 0.1667, 0.1662], ["Ga", 0.3333, 0.5, 0.1662], ["Ga", 0.5, 0.8333, 0.1662], ["Ga", 0.5, 0.3333, 0.1662], ["Ga", 0.6667, 0.6667, 0.1662], ["Ga", 0.8333, 1.0, 0.1662], ["Ga", 0.6667, 0.1667, 0.1662], ["Ga", 0.8333, 0.5, 0.1662], ["Ga", 0.0, 0.8333, 0.1662], ["Ga", 1.0, 0.3333, 0.1662], ["N", 0.0, 0.5, 0.1798], ["N", 0.1667, 0.8333, 0.1798], ["N", 0.0, 0.0, 0.1798], ["N", 0.1667, 0.3333, 0.1798], ["N", 0.3333, 0.6667, 0.1798], ["N", 0.3333, 0.1667, 0.1798], ["N", 0.5, 0.5, 0.1798], ["N", 0.6667, 0.8333, 0.1798], ["N", 0.5, 0.0, 0.1798], ["N", 0.6667, 0.3333, 0.1798], ["N", 0.8333, 0.6667, 0.1798], ["N", 0.8333, 0.1667, 0.1798], ["Ga", 0.0, 0.5, 0.2216], ["Ga", 0.1667, 0.8333, 0.2216], ["Ga", 0.0, 0.0, 0.2216], ["Ga", 0.1667, 0.3333, 0.2216], ["Ga", 0.3333, 0.6667, 0.2216], ["Ga", 0.3333, 0.1667, 0.2216], ["Ga", 0.5, 0.5, 0.2216], ["Ga", 0.6667, 0.8333, 0.2216], ["Ga", 0.5, 0.0, 0.2216], ["Ga", 0.6667, 0.3333, 0.2216], ["Ga", 0.8333, 0.6667, 0.2216], ["Ga", 0.8333, 0.1667, 0.2216], ["N", 0.1667, 0.6667, 0.2352], ["N", 0.3333, 1.0, 0.2352], ["N", 0.1667, 0.1667, 0.2352], ["N", 0.3333, 0.5, 0.2352], ["N", 0.5, 0.8333, 0.2352], ["N", 0.5, 0.3333, 0.2352], ["N", 0.6667, 0.6667, 0.2352], ["N", 0.8333, 1.0, 0.2352], ["N", 0.6667, 0.1667, 0.2352], ["N", 0.8333, 0.5, 0.2352], ["N", 0.0, 0.8333, 0.2352], ["N", 1.0, 0.3333, 0.2352], ["H", 0.3333, 1.0, 0.257], ["H", 0.1667, 0.1667, 0.257], ["H", 0.3333, 0.5, 0.257], ["H", 0.5, 0.8333, 0.257], ["H", 0.6667, 0.6667, 0.257], ["H", 0.6667, 0.1667, 0.257], ["H", 0.8333, 0.5, 0.257], ["H", 0.0, 0.8333, 0.257], ["H", 1.0, 0.3333, 0.257], ["O", 0.9581, 0.5031, 0.7842], ["O", 0.1667, 0.8332, 0.9589], ["O", 0.6936, 0.8235, 0.7348], ["Nb", 0.3272, 0.3134, 0.6495], ["Hf", 0.2481, 0.094, 0.8769], ["Nb", 0.3363, 0.8603, 0.9408], ["O", 0.8063, 0.1254, 0.7392], ["N", 0.8215, 0.398, 0.8511], ["Hf", 0.3056, 0.9995, 0.7593], ["O", 0.9985, 0.0146, 0.7344], ["N", 0.2807, 0.6046, 0.7424], ["O", 0.5001, 0.6222, 0.8099], ["Hf", 0.5051, 0.3229, 0.7151], ["Hf", 0.6555, 0.1377, 0.7566], ["N", 0.6673, 0.6025, 0.8633], ["O", 0.8009, 0.5782, 0.8108], ["O", 0.6891, 0.3331, 0.6381], ["Nb", 0.1433, 0.1447, 0.7144], ["O", 0.6679, 0.479, 0.6913], ["N", 0.3421, 0.1775, 0.9606], ["O", 0.4894, 0.3372, 0.8476], ["O", 0.511, 0.5625, 0.9642], ["O", 0.1697, 0.834, 0.6399], ["N", 0.4793, 0.4771, 0.7315], ["Hf", 0.4788, 0.962, 0.8764], ["O", 0.1499, 0.9843, 0.685], ["O", 0.9725, 0.4788, 0.9598], ["Hf", 0.1759, 0.1658, 0.9393], ["Hf", 0.6743, 0.1567, 0.6633], ["Hf", 0.1543, 0.6412, 0.7667], ["O", 0.4838, 0.4662, 0.635], ["O", 0.9824, 0.9505, 0.6368], ["O", 0.3336, 0.2987, 0.6889], ["O", 0.9309, 0.6626, 0.9089], ["N", 0.161, 0.3235, 0.9602], ["O", 0.8213, 0.1719, 0.96], ["Hf", 0.8227, 0.4957, 0.9351], ["Hf", 0.9333, 0.0395, 0.8834], ["Hf", 0.013, 0.3148, 0.6644], ["N", 0.4931, 0.0089, 0.639], ["O", 0.1155, 0.4883, 0.8374], ["O", 0.0242, 0.9962, 0.9625], ["Hf", 0.5174, 0.1958, 0.8219], ["O", 0.6227, 0.1236, 0.8505], ["Hf", 0.509, 0.4531, 0.8853], ["N", 0.1445, 0.1937, 0.865], ["O", 0.0119, 0.6924, 0.8499], ["O", 0.3321, 0.8403, 0.6831], ["O", 0.9834, 0.1539, 0.9203], ["O", 0.3729, 0.044, 0.8543], ["N", 0.163, 0.3151, 0.6374], ["O", 0.7665, 0.5981, 0.7471], ["Nb", 0.9604, 0.5357, 0.829], ["O", 0.4572, 0.5739, 0.9081], ["O", 0.1812, 0.3109, 0.7296], ["O", 0.4353, 0.7987, 0.8537], ["Hf", 0.9705, 0.836, 0.9338], ["O", 0.6779, 0.2159, 0.7947], ["O", 0.1368, 0.4233, 0.9022], ["O", 0.6297, 0.4198, 0.9138], ["O", 0.5654, 0.3721, 0.7947], ["O", 0.8387, 0.1802, 0.638], ["Nb", 0.5008, 0.7945, 0.664], ["O", 0.6664, 0.3423, 0.9622], ["Hf", 0.6006, 0.5273, 0.8228], ["Nb", 0.3282, 0.5136, 0.7171], ["Nb", 0.1459, 0.3656, 0.8659], ["Hf", 0.0131, 0.3333, 0.9376], ["O", 0.0087, 0.4956, 0.64], ["O", 0.8309, 0.8379, 0.9071], ["O", 0.161, 0.4881, 0.6861], ["O", 0.8538, 0.3526, 0.911], ["Nb", 0.49, 0.6818, 0.9401], ["Nb", 0.3517, 0.0115, 0.6618], ["O", 0.3648, 0.2421, 0.9055], ["O", 0.4947, 0.8491, 0.9156], ["O", 0.846, 0.6615, 0.9612], ["N", 0.3376, 0.684, 0.6398], ["Hf", 0.3523, 0.6376, 0.8293], ["N", 0.4951, 0.0191, 0.9579], ["N", 0.3358, 0.6905, 0.9578], ["O", 0.2557, 0.6979, 0.8015], ["O", 0.4675, 0.987, 0.7494], ["O", 0.6472, 0.3018, 0.7411], ["O", 0.3404, 0.4811, 0.857], ["O", 0.1525, 0.809, 0.756], ["O", 0.9972, 0.6671, 0.6817], ["Hf", 0.8135, 0.9899, 0.7135], ["O", 0.4994, 0.1549, 0.6856], ["O", 0.5972, 0.139, 0.9069], ["N", 0.4836, 0.6617, 0.6915], ["O", 0.6575, 0.8565, 0.9582], ["O", 0.3142, 0.1469, 0.733], ["Hf", 0.7533, 0.4614, 0.7735], ["O", 0.7365, 0.0328, 0.892], ["Nb", 0.9863, 0.8392, 0.6656], ["Hf", 0.5069, 0.2228, 0.9355], ["Hf", 0.1756, 0.662, 0.6656], ["O", 0.3604, 0.0788, 0.7971], ["O", 0.8383, 0.8135, 0.6894], ["Hf", 0.6644, 0.6505, 0.7175], ["O", 0.9989, 0.1525, 0.6882], ["O", 0.8373, 0.3286, 0.6826], ["O", 0.3164, 0.9253, 0.9048], ["O", 0.9207, 0.9062, 0.8534], ["O", 0.9297, 0.2234, 0.8635], ["O", 0.8529, 0.6591, 0.6385], ["O", 0.638, 0.8186, 0.6378], ["Hf", 0.819, 0.4942, 0.6648], ["Hf", 0.8673, 0.7301, 0.8719], ["N", 0.3235, 0.1456, 0.6369], ["Nb", 0.7781, 0.2441, 0.8756], ["Hf", 0.6765, 0.0258, 0.9334], ["N", 0.1026, 0.9954, 0.9066], ["O", 0.6665, 0.9931, 0.685]]}, "definitions": "The barrier for holes is the channel's valence edge less the insulator's, and that for electrons is the insulator's conduction edge less the channel's. By our own rule, the glass's valence edge passes over one filled level for every 20 anions, which in oxides usually puts it 0.2 to 0.7 eV under the highest, and with nitrogen can put it further. Its conduction edge passes over up to as many empty levels that are spread over fewer than ten atoms.", "run_times": ["r²SCAN and HSE06 on the channel's crystal (4 atoms): 11 s on 16 vCPUs (Intel Xeon).", "melt, quench and vibrations of the glass with PET-MAD, 6 runs (100 atoms): 852 to 2,712 s each on 4 vCPUs (AMD EPYC, Intel Xeon).", "r²SCAN relaxation of the glass in the DFT code, 6 runs (100 atoms): 165 to 1,984 s each on 16 vCPUs (AMD EPYC, Intel Xeon).", "levels of the glass in the DFT code, once with HSE06 and twice with dielectric-dependent PBE0, 6 runs (100 atoms): 348 to 822 s each on 16 vCPUs (AMD EPYC, Intel Xeon).", "melt and quench of the insulator on the channel with PET-MAD, 10 runs (283 atoms): 808 to 1,957 s each on 16 vCPUs (AMD EPYC, Intel Xeon).", "r²SCAN relaxation of the stack in the DFT code, 10 runs (373 atoms): 467 to 1,221 s each on 16 vCPUs (Intel Xeon)."]}